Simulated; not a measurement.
{"formula": "Rb2YScTe4", "space_group": "P2/m", "property": "point defect", "of": {"defect": "Mg on Sc's site"}, "method": {"name": "HSE06 supercell at one k-point, with the atoms held where r²SCAN+rVV10 left them after a search in PBEsol, and corrected for its size", "program": "VASP 6.6.1, with our DFT code for the band gap and the permittivities, and pydefect 0.10.1 for the correction"}, "notes": ["Charges from +1 to −1 were calculated, in a supercell of 48 atoms whose images lie 9.8 Å apart. There, at one mean-value k-point, away from Γ, VASP relaxed eight defect structures with PBEsol, and then, with r²SCAN+rVV10, the best at each charge that the defect held. A relaxation stops, often at its first step in the second functional, once it is predicted to gain under 4 meV more in the first or 8 meV in the second, and that gain is counted. One that runs out of steps may have up to 50 meV left. The size correction (after Kumagai and Oba) uses a static permittivity of 7.7 to 15.2 by axis.", "Only the nearest neighbours are listed, so longer bonds may be left out.", "A shallow level's depth isn't the hybrid's own, since the model takes its mass and permittivity from the study in r²SCAN.", "The remaining notes are on the crystal's structure and ground state.", "The gap in r²SCAN+rVV10 is typically 20 to 30% too narrow, by our tests.", "With spin–orbit coupling a gap in r²SCAN+rVV10 is usually too narrow, so it needn't be nearer the real one than the gap without."], "values": {"host_band_gap_eV": 1.76, "stable_charges": [0, -1], "transition_levels": [{"charges": "0/-1", "above_valence_band_eV": 0.04, "below_conduction_band_eV": 1.72, "kind": "shallow acceptor"}]}, "structure": {"cell": {"a": 7.622, "b": 4.396, "c": 8.789, "beta": 106.77}, "sites": [["Rb", "1a", 0, 0, 0], ["Rb", "1e", 0.5, 0.5, 0], ["Y", "1f", 0, 0.5, 0.5], ["Sc", "1g", 0.5, 0, 0.5], ["Te", "2m", 0.2433, 0, 0.6993], ["Te", "2n", 0.2786, 0.5, 0.306]], "relaxed_in": "r²SCAN+rVV10", "starting_structure": "a calculated one from the Alexandria database"}, "ground_state": {"method": "r²SCAN+rVV10", "program": "our DFT code", "energy_above_hull_meV_per_atom": 8, "magnetic_order": "none"}, "notes_on_the_results": {"notes": ["VASP then ran HSE06 on three of the defect's structures and on the perfect cell, with the atoms held. Those are the states that were stable in r²SCAN or might become so, and the hybrid hasn't tested any other charge. The valence-band top is the perfect cell's highest level, moved by r²SCAN's step from its k-point to the true top, and the gap of 1.8 eV is HSE06's by our DFT code. These values leave out spin–orbit coupling, which narrows the ground state's gap by 0.29 eV.", "As the Fermi level rises through the gap, the defect's charge goes from 0 to −1. (0/−1) is shallow: no deeper state of its hole was found, and a hydrogen-like model with a calculated band mass of 0.48 free-electron masses binds it by roughly 0.045 eV. No positive state was found to be stable in the gap.", "Counting from the valence-band top, the study from r²SCAN+rVV10's energies, in the same gap, has (0/−1) shallow, about 0.045 eV from the valence-band top by a hydrogen-like model.", "At a charge of −1, it has 6 Te at 3.03 to 3.06 Å, where Sc had 6 Te at 2.98 Å.", "These further numbers aren't settled. Another state at a charge of 0 isn't counted, since some of the charge is in a band. If it is counted, then by HSE06's own states, at 0 and −1, (0/−1) lies 0.10 eV above the valence-band top. The energy of so spread a hole depends on the cell. At its one k-point, the perfect crystal's highest filled level lies 0.15 eV below the valence-band top, and the hole gains up to 0.08 eV by exchange with itself."], "on_the_method": {"known_error": "Only two deep acceptors' levels were checked, which were 0.06 and 0.13 eV deeper than measured."}}, "run_times": {"this_property": ["Our DFT code, r²SCAN single point, 2 runs (8 atoms): 12 s (36 k-points) and 16 s (140 k-points) on 4 vCPUs (Intel Xeon).", "Our DFT code, r²SCAN single point with band energies (8 atoms, 36 k-points, bands at 96 k-points): 5 s on 16 vCPUs (AMD EPYC).", "Our DFT code, r²SCAN single point with band energies, 2 runs (8 atoms): 12 s (36 k-points, bands at 21 k-points) and 15 s (72 k-points, bands at 4 k-points) on 4 vCPUs (Intel Xeon).", "Our DFT code, HSE06 single point with band energies (8 atoms, 48 k-points, bands at 2 k-points): 2.4 min on 16 vCPUs (Intel Xeon).", "Our DFT code, r²SCAN DFPT Γ-point phonons, permittivity and Born charges with their ground state (8 atoms, 80 k-points, further k-points of its own for the field's response): 43 s on 16 vCPUs (AMD EPYC).", "pydefect, finite-size charge corrections, 11 runs: 2 to 7 s each on 4 vCPUs (AMD EPYC), summing to 36 s.", "Its runs, timed or not, include those on the perfect crystal, and the semilocal search for the defect's structures."]}}